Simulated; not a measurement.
{"formula": "SnO(SeO3)", "space_group": "Ima2", "property": "lattice thermal conductivity", "of": {"temperature_K": 600}, "method": {"name": "the phonons' Boltzmann equation with three-phonon, four-phonon and isotope scattering, and wave-like tunnelling between branches, on forces from r²SCAN", "program": "The DFT code, phono3py 4.13 and FourPhonon 1.3, with our own scripts for the force constants", "known_error": "In our tests near 300 K, some in PBEsol, crystals that were too anharmonic for this method or had imaginary modes came out at 0.3 to 4 times the measured value."}, "notes": ["The crystal is taken as perfectly ordered, and any mixing of its elements on one kind of site, as in a solid solution, would usually lower the conductivity, and greatly if their masses differ widely.", "An element's sites are numbered in the order in which the structure lists them.", "Wavevectors q are in the reciprocal axes of the conventional cell. After ≡ comes the shortest equivalent one.", "The values leave out spin–orbit coupling.", "The remaining notes are on the crystal's structure and ground state.", "The gap in r²SCAN is typically 20 to 30% too narrow, by our tests."], "caution": "Some of these results are doubtful; see the notes after them.", "values": {"conductivity_W_per_m_K": null}, "structure": {"cell": {"a": 6.572, "b": 13.379, "c": 3.964}, "sites": [["Sn", "4b", 0.25, 0.1523, 0], ["Se", "4b", 0.25, 0.6145, 0.3028], ["O", "4b", 0.25, 0.0117, 0.7838], ["O", "4b", 0.25, 0.1911, 0.5015], ["O", "8c", 0.0583, 0.6394, 0.5833]], "relaxed_in": "r²SCAN", "starting_structure": "a calculated one from the Open Quantum Materials Database"}, "ground_state": {"method": "r²SCAN", "program": "dft", "energy_above_hull_meV_per_atom": 72, "magnetic_order": "none"}, "notes_on_the_results": {"notes": ["The conductivity isn't settled, since the calculation gives its phonons a mean width of 17.8% of their frequencies, counting none as over 100%, which is too wide for the method, whose limit is 8%. That width may be the method's error, since the crystal has stiff bonds, with phonons up to 921 cm⁻¹, and where such bonds swing, as in a molecular ion, this method can overstate four-phonon scattering. Without four-phonon scattering, whose calculated rates are unsure once they are so high, the mean width would be 6.7%. The fitted force constants give no imaginary phonon.", "The solution itself came to 0.99 W/(m K), as a mean over directions. That and the figures below may be far off, and count as no values. In our tests, crystals that were too anharmonic mostly came out at 0.4 to 0.9 times their measured conductivities, but CuI at 4 times. The force constants were fitted to the forces in 118 randomly displaced supercells, with Born charges found by perturbation theory with r²SCAN.", "By direction, the solution came to 1.26 W/(m K) along a, 0.85 along b and 0.86 along c.", "The heat capacity is 2.61 MJ/(m³ K). In displacements as large as classical thermal motion's, the cubic forces are 20% of the harmonic ones. The strongest bonds set that figure, which says little of a loosely held atom. Over all the modes, most of which carry little heat, the phonons' widths are on average 17.8% of their frequencies, and would be 6.7% without four-phonon scattering. Four-phonon collisions make 53% of the scattering of those that carry the heat.", "Half of the heat is carried by phonons below 126 cm⁻¹, and nine tenths below 657, in a spectrum that reaches 921. Half is carried by free paths of over 0.70 nm, in modes that hold 4.2% of the heat capacity. Half is carried by phonons that are faster than 2.2 km/s, and half by those that live longer than 0.36 ps. These medians follow whichever modes still carry the heat, so more scattering can raise them.", "By frequency, in steps of 100 cm⁻¹ from zero, the shares of the heat are 44, 21, 6, 7, 4, 4, 7 and 6%, with 1% above 800. By branch, counted from the lowest at each wavevector, the first 6 carry 21, 15, 6, 2, 1 and 2%, and the other 30 together 54%.", "These are the 8 modes with the largest shares of the heat on this mesh of 702 wavevectors, each with its number of equivalent wavevectors, its frequency, speed and lifetime, and their joint share: branch 1 at q = (0, 0, 1/13), ×2, 11 cm⁻¹, 1.8 km/s, 30 ps, 2.6%; branch 3 at q = (1/9, 0, 0), ×2, 38 cm⁻¹, 6.4 km/s, 2.7 ps, 2.5%; branch 1 at q = (1/9, 1/3, 0), ×4, 20 cm⁻¹, 2.1 km/s, 5.8 ps, 1.4%; branch 1 at q = (1/9, 0, 1/13), ×4, 18 cm⁻¹, 2.2 km/s, 6.0 ps, 1.3%; branch 2 at q = (1/9, 0, 2/13), ×4, 43 cm⁻¹, 4.8 km/s, 1.4 ps, 1.3%; branch 1 at q = (1/9, 1/3, 1/13), ×8, 32 cm⁻¹, 2.5 km/s, 2.1 ps, 1.3%; branch 2 at q = (0, 0, 1/13), ×2, 13 cm⁻¹, 2.2 km/s, 9.4 ps, 1.2%; branch 2 at q = (1/9, 1/3, 1/13), ×8, 36 cm⁻¹, 3.3 km/s, 1.1 ps, 1.1%. The modes nearest Γ also stand for the longer waves that the mesh misses, so their shares, and those of the lowest frequencies, depend on the mesh. The four-phonon rates are sampled at random, so the lifetime and share of a mode that is scattered mostly that way can be far off.", "It would be 105% higher without four-phonon scattering, the same with one isotope of each element, and the same by relaxation times, which treat every collision as resisting the flow. Tunnelling between modes gives 57% of it, or 0.56 W/(m K), which is left out of the shares of the heat above. Our own correction for the longest sound waves, which phono3py's mesh samples poorly, gives 3% of the conductivity. In grains of 100 nm, whose walls scatter every phonon, it is 0.97 W/(m K), or 98% as much. That includes 0.56 W/(m K) of tunnelling, which was calculated again with the walls' scattering added to the modes' widths. Of the heat in those grains, tunnelling aside, half is carried below 133 cm⁻¹ and nine tenths below 660, and the lowest three branches carry 39%. With tunnelling, the conductivity within such a grain is 1.24 W/(m K) along a, 0.84 along b and 0.83 along c. Tunnelling isn't calculated again for the mean values without four-phonon scattering and with one isotope of each element, but is held at 0.56 W/(m K).", "By the fitted force constants, the lowest optical mode at Γ is 48 cm⁻¹, with 56% of its kinetic energy on O (39% on O3 and 14% on O1), 27% on Sn and 17% on Se; and the lowest mode of the waves that double the cell, at the zone-boundary point q = (0, 0, 1) ≡ (0, 1, 0), is 31 cm⁻¹, moving the atoms mostly along c, with 48% of its kinetic energy on Sn, 27% on Se and 26% on O (19% on O3). Under 40 cm⁻¹ the fit can be off by tens of cm⁻¹, and can hide a weak instability. A mode can be low because its atoms are heavy, so these shares needn't show which atom is held most loosely.", "At 600 K its phonons are strongly damped. Heat then also shifts their frequencies, which is left out, and can change the value by a third or more. The widths and the four-phonon share may be too high, and the conductivity too low, since the crystal has stiff bonds, with phonons up to 921 cm⁻¹, and where such bonds swing, as in a molecular ion, this method can overstate four-phonon scattering.", "A separate calculation of its harmonic spectrum, by frozen waves, found no imaginary mode at its own wavevectors."]}, "run_times": {"this_property": ["Drawing of randomly displaced supercells: 2 s on 4 vCPUs (Intel Xeon).", "r²SCAN single point, 114 runs: from 13 s (36 atoms, 4 k-points) to 53 s (48 atoms, 2×2×2 k-mesh) on 4 vCPUs (Intel Xeon), summing to 55 min.", "r²SCAN single point, 8 runs: from 5 s (60 atoms, 6 k-points) to 21 s (60 atoms, 2×2×2 k-mesh) on 16 vCPUs, summing to 97 s.", "r²SCAN DFPT permittivity and Born charges with their ground state (12 atoms, 48 k-points, further k-points of its own for the field's response): 14 s on 16 vCPUs (Intel Xeon).", "phono3py and FourPhonon, phonon Boltzmann transport with three-phonon scattering and randomly sampled four-phonon processes, after a fit of force constants to given forces (12 atoms, 702 three-phonon q-points): 3.9 min on 16 vCPUs (AMD EPYC).", "Together these used 5.2 vCPU-hours."]}}